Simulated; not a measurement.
{"formula": "CaThB8", "space_group": "Cmmm", "property": "optical response and colour of a metal", "method": {"name": "r²SCAN", "program": "dft", "known_error": "In our tests on 21 metals, its reflectance near 633 nm missed the measured one by 4 percentage points in the median, but by 19 to 28 in copper, TiN and AuAl₂, and in an earlier test by 38 in VN."}, "notes": ["The spectrum is that of independent particles, without local fields or spin–orbit coupling. The free electrons' damping isn't calculated, but taken as 0.1 eV. The transitions between bands are smeared by 0.1 eV, and their lifetimes, which would smooth peaks and dips, are left out.", "A reflectance is a flat surface's at normal incidence, and the colour is that of its mirror reflection in daylight. They and ε are means over polarisations. The film is free-standing and has that mean ε, and the sunlight is AM1.5G. The sphere is far smaller than the wavelength, and a value for a range is a mean over photon energy. The dip is the lowest clear local minimum from 390 to 750 nm, and its place is only rough.", "The lowest plasmon is taken as the first energy at which ε₁ rises through zero with an ε₂ under 2, or under 5 if that zero is sharp. The strongest peak of energy loss can lie far higher. Over 8 eV ε₁ often grazes zero, so the plasmon can be many eV wide, and another zero could have counted. Its energy hasn't been tested against measurement."], "values": {"unscreened_plasma_energy_of_free_electrons_eV": 3.38, "least_unscreened_plasma_energy_over_polarisations_eV": 2.79, "polarisation_of_plasmon_and_onset": "along c", "lowest_plasmon_eV": 17.8, "interband_onset_eV": null, "reflectance_percent": {"450 nm": 28, "550 nm": 35, "633 nm": 34, "650 nm": 35}, "permittivity_at_633_nm": {"ε1": 3.2, "ε2": 8.7}, "dip_in_reflectance": {"wavelength_nm": 440, "reflectance_percent": 28}, "interband_ε2": {"0.5 eV": 38, "0.75 eV": 26, "1 eV": 15, "1.25 eV": 11, "1.5 eV": 9.8, "2 eV": 8.6, "3 eV": 6.3, "5 eV": 8.7}, "colour_CIELAB": {"L*": 65, "a*": -3, "b*": 7, "C*": 8}, "sunlight_absorbed_by_an_opaque_piece_percent": 54, "daylight_through_a_10_nm_film_percent": 44, "width_of_hyperbolic_range_eV": 0.0, "absorption_of_a_small_sphere_in_water_um2_per_um3": {"400 to 700 nm": 17, "700 to 1350 nm": 11}, "mean_interband_ε2_from_800_to_2500_nm": 18}, "structure": {"cell": {"a": 10.082, "b": 10.282, "c": 4.095}, "sites": [["Ca", "4i", 0, 0.1804, 0], ["Th", "4g", 0.3144, 0, 0], ["B", "4h", 0.0894, 0, 0.5], ["B", "4j", 0, 0.413, 0.5], ["B", "8m", 0.25, 0.25, 0.204], ["B", "8q", 0.143, 0.3175, 0.5], ["B", "8q", 0.1808, 0.1437, 0.5]], "relaxed_in": "r²SCAN", "starting_structure": "a guess, made by putting other elements into another crystal's structure, and relaxing or resizing it with learned potentials"}, "ground_state": {"method": "r²SCAN", "program": "dft", "energy_above_hull_meV_per_atom": 0, "magnetic_order": "none"}, "notes_on_the_results": {"notes": ["The free electrons' plasma energy is 3.38 eV (2.8 along a, 2.8 along b and 4.3 along c). The plasmon is given for light polarised along c, where the crystal conducts best. That polarisation's ε₁ first rises through zero at 1.71 eV, but with an ε₂ of 4.6 that is too damped to count as a plasmon. With such a loss a zero counts only if its width is under a fifth of its energy, and this one's width is 0.54 eV. The lowest zero that is sharp, or has little loss, is the plasmon at 17.80 eV.", "Up to 8 eV, the mean ε₂ of the transitions between bands has a local peak of 10 at 4.3 eV. For light polarised along c, the ε₂ of the transitions between bands is already over 1 at 0.3 eV, the lowest energy that is looked at, so no onset is given. A clear window, in which it stays under 1 just above the plasmon, is looked for only where the plasmon lies under 5 eV.", "At 633 nm, by axis, ε is 4.6 + 11i along a, 2.2 + 9.3i along b and 2.8 + 6.0i along c. Depending on the polarisation, it reflects 38% along a, 37% along b and 27% along c, a contrast of 11 points.", "Between 0.5 and 5 eV, a small sphere of it in water absorbs with its most prominent peak at 2.64 eV, where its cross-section for each volume is 20 μm² per μm³ and ε is 2.6 + 7.4i for the polarisation that absorbs most. By 5 eV that cross-section has risen further, to 46. The sphere's plasmon needs ε₁ near −3.5 and a small ε₂.", "From 0.88 eV to 1.70 eV, ε₁ is negative for one polarisation and positive for another, and that is the widest of several such stretches. But to count as hyperbolic it has to be larger in size than ε₂ in both, and no such range is 0.05 eV wide. Within that stretch it comes nearest at 1.20 eV, where ε is 7.1 + 16i along a, −7.1 + 16i along b and −13 + 6.6i along c."]}, "run_times": {"this_property": ["r²SCAN single point with independent-particle optics (20 atoms, 288 k-points, 72-point k-mesh for the optics, 152 bands, k·p interpolation between the k-points): 33 s on 16 vCPUs (Intel Xeon)."]}}